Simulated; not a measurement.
{"fragment": "SiHCl2", "formula": "SiHCl2", "covered_by": "PF3*, 3 in the cell, or 2.6 a nm²", "face": "NiSi(111)", "about": "Part of a network of reactions for the thermal atomic layer deposition of NiSi on itself. The slab was cut from the crystal at rev-vdW-DF2's lattice (a = 5.156, b = 3.364, c = 5.600 Å), and is 8.2 Å thick, with its lowest 57% of atoms held and Ni and Si outermost. In rev-vdW-DF2 it had the lowest surface energy, by only 1 to 3%, of 39 endings of 9 low-index faces that aren't polar, each in its smallest cell, at chemical potentials midway between those of the film's equilibria with its two neighbouring solids. In rev-vdW-DF2's tests of this slab with Cl, CO and an adatom, a finer k-mesh than the energies' moved an energy of adsorption by up to 0.01 eV (0.8%), a wider cell (where the site was the same) by 0.009 eV (0.7%), and more held layers by 0.03 eV (2.3%), where the percentages are of those energies' mean size.", "method": "Plane-wave PAW DFT in our DFT code. rev-vdW-DF2 made the structures and vibrations, from starts that learned potentials proposed, and r²SCAN+rVV10, optB88-vdW and RPBE are single points on those structures. optB88-vdW is close kin to rev-vdW-DF2, so their agreement shows little. RPBE has no dispersion, so it binds large fragments too weakly, to the slab and to each other. A star marks what is adsorbed. Energies are electronic, with no zero-point energy unless they say so. PET-MAD ran with D3 dispersion. The slab is Ni42Si48, with its lowest 51 atoms held, in a cell of 1.16 nm² by 25 Å, with a dipole correction. Its k-mesh is 2×2 shifted for structures and 3×3 shifted for energies, which are extrapolated from a Gaussian smearing of 0.2 eV. Each energy had a search for lower electronic states. rev-vdW-DF2's also tested for a magnet, and the other methods have spin only where it found one. In a bond or a structure the slab's atoms are marked (s) and the layer's (l), and z is from the slab's highest atom under the layer alone. Atoms count as bonded within 1.22 times the sum of their covalent radii plus 0.1 Å, and hollows of different stacking aren't told apart. Wavenumbers are with the slab held still, so by the reduced mass the stretch of a bond to one of its atoms is too low, by up to about half where that atom is much the lighter. The layer is held still too, so the stretch of a heavy atom's bond to one of its light atoms can be several times too low. The layer's copies are spectators, and whatever the equation names is added to them. Every structure has that same count, which stay whole on the slab but are arranged anew, and its energy is taken against the layer alone, as its own search arranged it, which needn't be the lowest way. What is added can squeeze the spectators into the rest of a small cell, which can cost more than on a wide face at this coverage. Only a metal atom that is added, bare or in a complex, may bond to spectators, and not if one of its ligands is their like. Any other bond to one counts as another species, and so as another step. Whether such a layer would form, or last at a process's temperature, isn't tested here.", "the_layer_alone_in_rev-vdW-DF2": {"copies_by_their_bonds": {"P to 1 Ni": 3}}, "known_errors": ["Against 9 binding energies of H, O and small molecules on Ru, Rh and Ir, derived from measurements, the mean absolute error was 0.33 eV (29% of the mean size) in rev-vdW-DF2, 0.49 (43%) in r²SCAN+rVV10, 0.33 (29%) in optB88-vdW and 0.29 (25%) in RPBE. In rev-vdW-DF2, all of them were too strong. RPBE's error is mostly that of NH₃ and two alkanes, which it binds too weakly or not at all. In rev-vdW-DF2, 7 differences between them of over 0.2 eV (0.61 on average) were 25% off, and 100% had the right sign. So rev-vdW-DF2 missed our pass mark (0.2 eV and 25%, with differences under 50% off and 85% right in sign). Trends between faces are barely tested. No measured case had a halogen, a precursor or a large ligand, or was on Mo or a compound.", "That check is of clean faces. Among spectators only two values were checked, water's binding among O on Ru and CO's barrier to burning among O on Rh (with 0.44 of a layer, against the measured 0.5), and the mean absolute error was 0.18 eV (20% of the mean size) in rev-vdW-DF2, 0.33 (37%) in r²SCAN+rVV10, 0.18 (21%) in optB88-vdW and 0.27 (30%) in RPBE. These are too few for a pass.", "A lower arrangement may exist. A fragment that is no step's reactant has seldom had such a start.", "Of 161 random states and tops on covered faces, a search twice as long from another seed found one lower by over 0.1 eV for 29 (18%), by 1.12 eV at most, and only a higher one for 25. It found one for 1 of the 2 that had none.", "In 14 random cases with no spin in the narrower cells, VASP's r²SCAN+rVV10 gave the saddles' heights over their two ends within 0.008 eV of this program's on average (1.0% of their mean size), and 0.04 eV at worst."], "search": "The learned potential PET-MAD relaxed 62 starts, and then 32 changes to the lowest. Some were set aside, as it broke up (5 starts); it bonded to a spectator (1 start). Another learned potential relaxed the lowest again. DFT relaxed 5 of the proposed structures.", "reaction": "2 HCl(g) + SiH4(g) → SiHCl2* + 2.5 H2(g)", "its_energy_eV": {"covered": {"rev-vdW-DF2": -2.51, "r²SCAN+rVV10": -2.73, "optB88-vdW": -2.65, "RPBE": -1.27, "range": "1.46 eV, 64% of their mean size (0.22 eV without RPBE)", "signs": "agree"}, "clean": {"rev-vdW-DF2": -2.65, "r²SCAN+rVV10": -2.81, "optB88-vdW": -2.76, "RPBE": -1.89}}, "rise_from_the_clean_face_eV": {"rev-vdW-DF2": 0.15, "r²SCAN+rVV10": 0.08, "optB88-vdW": 0.1, "RPBE": 0.63, "range": "0.55 eV, 229% of their mean size (0.07 eV without RPBE)", "signs": "agree"}, "in_rev-vdW-DF2": {"bonded": "Si to 1 Si", "bonded_on_the_clean_face": "Si to 1 Si", "bonds_to_the_slab_Å": {"Si2–Si(s)": [2.37]}, "own_bonds_Å": {"Cl1–Si2": 2.09, "Si2–H3": 1.48, "Si2–Cl4": 2.08}, "bader_charge_e": -0.14, "bader_charges_e": {"Cl1": -0.72, "Si2": 1.92, "H3": -0.6, "Cl4": -0.73}, "work_function_eV": {"the_layer_alone": 5.04, "with_it": 5.07}, "wavenumbers_cm-1": "53 80 85 118 124 191 277 476 512 696 800 2185", "to_the_nearest_spectators_Å": ["Si2–F(l) 2.98", "Cl4–P(l) 3.67", "Cl1–P(l) 3.97"], "structure_Å": "Cl1 0.00 0.00 2.52; Si2 0.67 -1.97 2.34; H3 1.84 -2.01 3.26; Cl4 -0.82 -3.18 3.13; Si(s) 1.14 -2.54 0.10; F(l) 1.98 -4.48 3.29; P(l) -3.95 -1.57 2.08; P(l) 3.65 1.50 2.06"}, "run_times": ["a search for a fragment's layers with the learned potential PET-MAD (126 atoms): 3,081 s on 16 vCPUs (AMD EPYC).", "anneals by molecular dynamics, and relaxations with a learned potential, and not DFT (102 atoms): 28 s on one shared H100.", "relaxations with a learned potential, and not DFT, 2 runs (102 to 106 atoms): 1 to 2 s each on one shared H100.", "rev-vdW-DF2 relaxation of a slab in our DFT code, 9 runs (102 to 106 atoms): 90 to 263 s each on 16 vCPUs (AMD EPYC, Intel Xeon).", "rev-vdW-DF2 single point on a slab in our DFT code, with a search for lower electronic states, 3 runs (102 to 106 atoms): 101 to 438 s each on 16 vCPUs (AMD EPYC, Intel Xeon).", "a search for a fragment's poses with the learned potential PET-MAD (94 atoms): 469 s on 16 vCPUs (AMD EPYC).", "a search for a fragment's poses among spectators with the learned potential PET-MAD (106 atoms): 370 s on 16 vCPUs (AMD EPYC).", "r²SCAN+rVV10 single point on a slab in our DFT code, with a search for lower electronic states, 2 runs (102 to 106 atoms): 225 to 365 s each on 16 vCPUs (AMD EPYC, Intel Xeon).", "optB88-vdW single point on a slab in our DFT code, with a search for lower electronic states, 2 runs (102 to 106 atoms): 63 to 90 s each on 16 vCPUs (AMD EPYC).", "RPBE single point on a slab in our DFT code, with a search for lower electronic states, 2 runs (102 to 106 atoms): 42 to 51 s each on 16 vCPUs (AMD EPYC).", "rev-vdW-DF2 force constants of an adsorbate by finite differences in our DFT code (106 atoms): 794 s on 16 vCPUs (Intel Xeon)."]}